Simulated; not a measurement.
{"formula": "BaHCl", "space_group": "P4/nmm", "property": "band gap", "method": {"name": "HSE06, without phonons or spin–orbit coupling, but for the values that name the coupling", "program": "dft", "known_error": "In our tests on ten ionic halides to which it gave 4 to 6 eV, HSE06 was 1.1 to 2.6 eV narrower than the measured band gap."}, "values": {"band_gap_eV": 4.52, "gap_type": "direct", "valence_top_at": "Z", "conduction_bottom_at": "Z", "least_direct_gap_eV": 4.52, "band_gap_with_spin_orbit_eV": 4.52}, "structure": {"origin_choice": 2, "cell": {"a": 4.401, "c": 7.233}, "sites": [["Ba", "2c", 0.25, 0.25, 0.2075], ["H", "2a", 0.75, 0.25, 0], ["Cl", "2c", 0.25, 0.25, 0.654]], "relaxed_in": "r²SCAN", "starting_structure": "a measured one from the Crystallography Open Database"}, "ground_state": {"method": "r²SCAN", "program": "dft", "energy_above_hull_meV_per_atom": 0, "band_gap_eV": 3.79, "magnetic_order": "none"}, "notes_on_the_results": {"notes": ["Spin–orbit coupling doesn't change the gap in r²SCAN on this structure, and so is taken not to change HSE06's."]}, "run_times": {"this_property": ["HSE06 single point with band energies (6 atoms, 75 k-points, bands at 5 k-points): 9 s on 16 vCPUs (AMD EPYC).", "r²SCAN+SOC single point with band energies (6 atoms, 64 k-points, with a search for the band edges over many further k-points): 7 s on 16 vCPUs (AMD EPYC).", "Together these used 4.3 vCPU-minutes.", "Of these, the runs added for a study of the band edges with spin–orbit coupling (methods run: r²SCAN+SOC) used 1.9 vCPU-minutes.", "A calculation may also rest on runs that weren't added for it."]}}